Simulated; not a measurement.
{"formula": "Cr3Rh4Si", "space_group": "I4/mmm", "property": "relaxed structure and formation energy", "method": {"name": "r²SCAN", "program": "dft", "known_error": "On magnetic metals in our tests, it missed measured formation enthalpies by 0.08 eV per atom and volumes by 2% on average. Its competing phases and elements may have used any of our builds. Put on one zero, their energies agreed within 0.13 meV per atom in nine of ten, but about one magnetic run in fifty ended in another state."}, "notes": ["A learned potential took the relaxation's first steps, and DFT finished it. No distortion of lower symmetry was looked for, except any that an order of spins or orbitals brings, so the crystal may be unstable against one.", "In our tests the cohesive energies of 22 transition metals missed by 0.4 eV per atom on average, and a compound carries its elements' errors in proportion.", "The states at the Fermi level are averaged over about 0.1 eV.", "A label such as Cr1 counts that element's sites, in the structure's order.", "The formation energy is relative to antiferromagnetic bcc Cr, fcc Rh and diamond Si.", "Our list of phases has no other structure of this formula, so none was compared.", "r²SCAN puts the magnetic metals Cr, Fe and Co too low in energy beside many of their compounds, so one that has been made can seem unstable, most of all where that element is among its competing phases. In our tests, the formation energies of CoSb, Co₂P, Zr₂Co, HfCo₂, FeGe, FeSi and Cr₃Si lay about 0.1 to 0.2 eV per atom above measured ones, but those of Pt's alloys with Cr or Fe (CrPt₃, FePt, FePt₃ and Fe₃Pt) lay about as far below.", "r²SCAN can give a metal moments that are too large, or that the real one lacks, and can choose the wrong order.", "r²SCAN's large moments on Cr made several metals' volumes over 5% too large in our tests."], "values": {"formation_energy_eV_per_atom": -0.374, "energy_above_hull_meV_per_atom": 0, "cohesive_energy_eV_per_atom": 4.99, "band_gap_eV": 0.0, "states_at_fermi_level_per_eV_per_atom": 0.71, "unenhanced_sommerfeld_coefficient_mJ_per_K2_per_mol_of_atoms": 1.67, "density_g_per_cm3": 9.24, "volume_Å3_per_atom": 13.39, "magnetic_order": "antiferromagnetic", "kind_of_order_is_decided_in_this_method": true, "net_moment_μB_per_formula_unit": 0.0, "dimensions_of_bonding": 3, "is_polar": false, "nearest_neighbours_Å": {"Cr–Rh": 2.54, "Rh–Si": 2.54}, "neighbours": {"Cr1": "8 Rh at 2.54 Å and 4 Si at 2.77 Å [cuboctahedron]", "Cr2": "8 Rh (4 at 2.69 and 4 at 2.71 Å) and 4 Cr at 2.77 Å [cuboctahedron]", "Rh": "6 Cr (2 at 2.54, 2 at 2.69 and 2 at 2.71 Å), 2 Si at 2.54 Å and 4 Rh at 2.77 Å [cuboctahedron]", "Si": "8 Rh at 2.54 Å and 4 Cr at 2.77 Å [cuboctahedron]"}, "shortest_distances_of_other_pairs_Å": {"Si–Si": 3.92}, "lowest_mixture_of_other_formulas": [{"formula": "CrRh", "space_group": "Pmma", "share_of_atoms": 0.5, "formation_energy_eV_per_atom": -0.159, "structure_is_by_analogy": true}, {"formula": "Rh2CrSi", "space_group": "I4/mmm", "share_of_atoms": 0.5, "formation_energy_eV_per_atom": -0.584, "structure_is_by_analogy": true}], "energy_above_that_mixture_meV_per_atom": -2}, "structure": {"cell": {"a": 3.921, "c": 13.932}, "sites": [["Cr", "2a", 0, 0, 0], ["Cr", "4e", 0, 0, 0.2511], ["Rh", "8g", 0, 0.5, 0.1164], ["Si", "2b", 0, 0, 0.5]], "relaxed_in": "r²SCAN", "before_relaxation": {"source": "a calculated one from the Alexandria database", "space_group": "I4/mmm", "cell": {"a": 3.832, "c": 14.365}, "sites": [["Cr", "2a", 0, 0, 0], ["Cr", "4e", 0, 0, 0.2529], ["Rh", "8g", 0, 0.5, 0.1249], ["Si", "2b", 0, 0, 0.5]]}}, "notes_on_the_results": {"notes": ["The hull is built from a list of measured and predicted phases of these elements, in the same method. Most of those were relaxed by a learned potential and then loosely by DFT, which in a few left the potential's cell as it was. Where a further search of such a phase's structure and magnetic order ended lower and lowers the hull, that result counts."]}, "run_times": {"relaxation_and_ground_state": ["The learned potential PET-OMat, first guess at the structure, which DFT may not use (8 atoms): 7 s on 4 vCPUs (AMD EPYC).", "r²SCAN single point, 18 runs: from 7 s (8 atoms, 400 k-points, light settings) to 25 s (16 atoms, 196 k-points, spin-polarised, light settings) on 4 vCPUs, summing to 4.1 min.", "r²SCAN single point, 7 runs (16 atoms, spin-polarised): from 7 s (200 k-points, light settings) to 17 s (288 k-points, light settings) on 16 vCPUs, summing to 80 s.", "r²SCAN relaxation, 8 runs (spin-polarised): from 7 s (8 atoms, 400 k-points, 2 steps) to 26 s (8 atoms, 400 k-points, 10 steps) on 16 vCPUs, summing to 2.1 min.", "r²SCAN single point with band energies (16 atoms, 400 k-points, bands at 123 k-points, spin-polarised): 27 s on 16 vCPUs (AMD EPYC).", "Together these used 79 vCPU-minutes."]}}